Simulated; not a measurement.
{"formula": "Ca2CoF6", "space_group": "P2_1/c", "property": "Bader charges", "method": {"name": "r²SCAN+U (U = 2.3 eV on Co), with Bader's analysis of the density", "program": "our DFT code", "known_error": "In our tests on over 100 crystals, our DFT code's and VASP's mean charges of an element differed by 0.01 e in the median, and by about 0.3 e at most, in perchlorates, where our DFT code's match a calculation with all the electrons."}, "notes": ["A Bader charge is not an oxidation state: in a salt it's usually smaller, and in an alloy it also counts how the atoms share the space.", "Our own script averages the atoms' charges, and gives any maximum of the density on a bond between two like atoms of a non-metal or metalloid to those atoms.", "The remaining notes are on the crystal's structure and ground state.", "In our tests on five chlorides and bromides, the gap in r²SCAN with a U was up to 1.5 eV too narrow. We have tested no fluoride, whose gap may be several eV too narrow.", "r²SCAN+U can choose the wrong magnetic order, or give one to a crystal that really has none."], "caution": "The crystal's structure or ground state is in some doubt; see the notes after the results.", "values": {"mean_charges_e": {"Ca": 1.7, "Co": 1.51, "F": -0.82}, "mean_basin_volumes_Å3": {"Ca": 11.8, "Co": 8.9, "F": 15.1}}, "structure": {"cell": {"a": 5.475, "b": 5.779, "c": 8.929, "beta": 118.87}, "sites": [["Ca", "4e", 0.3101, 0.0899, 0.7668], ["Co", "2a", 0, 0, 0], ["F", "4e", 0.0595, 0.085, 0.231], ["F", "4e", 0.2628, 0.7192, 0.0972], ["F", "4e", 0.3577, 0.1741, 0.056]], "relaxed_in": "r²SCAN+U (U = 2.3 eV on Co)", "starting_structure": "a calculated one from the Alexandria database"}, "ground_state": {"method": "r²SCAN+U", "program": "our DFT code", "energy_above_hull_meV_per_atom": 81, "magnetic_order": "ferromagnetic", "kind_of_order_is_decided_in_this_method": false}, "notes_on_the_results": {"notes": ["The remaining notes are on the crystal's structure and ground state.", "The magnetic order is undecided, since the lowest states are too close to rank with confidence."]}, "run_times": {"this_property": ["Our DFT code, r²SCAN+U single point with Bader charges (18 atoms, 180 k-points, spin-polarised): 45 s on 16 vCPUs (AMD EPYC)."]}}